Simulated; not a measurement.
{"formula": "TiV2Ir9", "space_group": "P4/mmm", "property": "Mössbauer parameters", "of": {"nucleus": "193Ir"}, "method": {"name": "r²SCAN", "program": "dft", "known_error": "These runs use's own PAW data, which differ from the ground state's."}, "notes": ["Spin–orbit coupling is left out, which can move the gradients at and beside Ir. In our tests it moved some heavy elements' by next to nothing, and Bi's in Bi₂Se₃ by over half."], "structure": {"cell": {"a": 3.822, "c": 11.477}, "sites": [["Ti", "1a", 0, 0, 0], ["V", "2g", 0, 0, 0.3322], ["Ir", "1c", 0.5, 0.5, 0], ["Ir", "2e", 0, 0.5, 0.5], ["Ir", "2h", 0.5, 0.5, 0.3348], ["Ir", "4i", 0, 0.5, 0.1712]], "relaxed_in": "r²SCAN", "starting_structure": "a calculated one from the Alexandria database"}, "values": {"sites": {"Ir1": {"isomer_shift_mm_per_s": 0.67, "quadrupole_splitting_mm_per_s": -0.89, "Vzz_1e21_V_per_m2": -5.79, "asymmetry": 0, "Vzz_axis": "along c"}, "Ir2": {"isomer_shift_mm_per_s": 0.66, "quadrupole_splitting_mm_per_s": -0.73, "Vzz_1e21_V_per_m2": -4.73, "asymmetry": 0.1, "Vzz_axis": "at right angles to c"}, "Ir3": {"isomer_shift_mm_per_s": 0.74, "quadrupole_splitting_mm_per_s": -0.69, "Vzz_1e21_V_per_m2": -4.47, "asymmetry": 0, "Vzz_axis": "along c"}, "Ir4": {"isomer_shift_mm_per_s": 0.75, "quadrupole_splitting_mm_per_s": -0.72, "Vzz_1e21_V_per_m2": -4.66, "asymmetry": 0.13, "Vzz_axis": "at right angles to c"}}, "mean_isomer_shift_mm_per_s": 0.72}, "ground_state": {"method": "r²SCAN", "program": "dft", "energy_above_hull_meV_per_atom": 3, "magnetic_order": "none"}, "notes_on_the_results": {"notes": ["The parameters are for atoms at rest. Velocities are for the γ ray of 73 keV. The splitting has the sign of eQVzz, for the ground level's tabulated quadrupole moment Q of +751 mb (Stone, IAEA, INDC(NDS)-0833, 2021). A site's number counts its element's sites in the structure's order.", "By Löwdin's projections in the DFT code, Ir1's d orbitals hold 7.92 electrons, and dxy + dx²−y² − (dxz + dyz)/2 − dz² is +0.08, with z along the axis of Vzz; Ir2's d orbitals hold 7.89 electrons, and dxy + dx²−y² − (dxz + dyz)/2 − dz² is +0.04, with z along the axis of Vzz; Ir4's d orbitals hold 7.90 electrons, and dxy + dx²−y² − (dxz + dyz)/2 − dz² is +0.04, with z along the axis of Vzz. These counts move charge from anions to cations, so they compare only between sites with like neighbours, and to about 0.03 electron. A positive imbalance makes Vzz more positive, but uneven p orbitals, which aren't counted, often outweigh it.", "The isomer shift is against Ir metal, from the density at the nucleus by a straight line that is fitted to the measured shifts of 7 sites. So few sites make the known error itself unsure, and five of them are complex ions, which we calculated in salts of our own choice."]}, "run_times": {"this_property": ["r²SCAN single point with electric field gradients (12 atoms, 1,152 k-points): 93 s on 4 vCPUs (Intel Xeon).", "r²SCAN single point with electric field gradients on a coarser k-mesh as a check (12 atoms, 486 k-points): 19 s on 4 vCPUs (Intel Xeon).", "r²SCAN single point (12 atoms, 486 k-points): 28 s on 4 vCPUs (AMD EPYC).", "Together these used 9.3 vCPU-minutes."]}}